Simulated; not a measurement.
{"formula": "V3P", "space_group": "I-4", "property": "Bader charges", "method": {"name": "r²SCAN, with Bader's analysis of the density", "program": "our DFT code", "known_error": "In our tests on over 100 crystals, our DFT code's and VASP's mean charges of an element differed by 0.01 e in the median, and by about 0.3 e at most, in perchlorates, where our DFT code's match a calculation with all the electrons."}, "notes": ["Sites are numbered by element in the order of the structure's list, and are given only where an element's atoms differ by 0.05 e or more.", "A Bader charge is not an oxidation state: in a salt it's usually smaller, and in an alloy it also counts how the atoms share the space.", "Our own script averages the atoms' charges, and gives any maximum of the density on a bond between two like atoms of a non-metal or metalloid to those atoms.", "Electrons between the atoms, as in an electride, count as an atom's unless the density has a maximum there."], "structure": {"cell": {"a": 9.307, "c": 4.702}, "sites": [["V", "8g", 0.0127, 0.1454, 0.2393], ["V", "8g", 0.0813, 0.5935, 0.012], ["V", "8g", 0.1941, 0.7183, 0.4934], ["P", "8g", 0.0246, 0.21, 0.7386]], "relaxed_in": "r²SCAN", "starting_structure": "a calculated one from the Alexandria database"}, "values": {"mean_charges_e": {"V": 0.61, "P": -1.83}, "charges_of_unlike_sites_e": {"V1": 0.78, "V2": 0.5, "V3": 0.56}, "mean_basin_volumes_Å3": {"V": 11.2, "P": 17.2}}, "ground_state": {"method": "r²SCAN", "program": "our DFT code", "energy_above_hull_meV_per_atom": 16, "magnetic_order": "none"}, "notes_on_the_results": {"notes": ["The remaining notes are on the crystal's structure and ground state.", "The crystal lies 16 meV per atom above another structure of this formula, one from the Materials Project in space group P4_2/n."]}, "run_times": {"this_property": ["Our DFT code, r²SCAN single point with Bader charges (16 atoms, 648 k-points): 2.2 min on 16 vCPUs (Intel Xeon)."]}}